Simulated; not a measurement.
{"material": "amorphous SiO₂/largely crystalline HfO₂ with an oxide layer of 50% Ga and 50% Ti", "family": "dipole layers between amorphous silica and largely crystalline hafnia", "design": {"dopant": "Ga", "codopant": "Ti", "share": 50}, "added_cations_1e14_per_cm2": {"Ga": 3.63, "Ti": 3.63}, "method": "Learned potentials made this structure. NEP89 quenched the two films, and PET-MAD relaxed them, and then, with every mass set to 25 u, melted the middle of the stack at 5000 K, held it at 3200 K for 4.5 ps, cooled it to 1400 K in 9 ps and then to 100 K, and relaxed it. r²SCAN at 500 eV (PAW, Γ point, dipole correction) then relaxed it for up to 12 steps, towards 0.12 eV/Å. Atoms tagged 0 stayed where the potentials put them, and those tagged 2 moved as one body. The undoped stacks' and crystalline oxides' values were calculated beforehand in the DFT code, with the same PAW files. A threshold shift is the vacuum step of a blank, which is the same stack with a layer of HfO₂, less this stack's.", "check_against_measurements": "This method missed its check: for six elements, differences between mean shifts were 0.32 V off, where 0.25 was allowed and predicting no change gives 0.44. That supports a large change's direction, and not its size. The other quantities are unchecked. No measured shift was compared for Ga. Measured with Ti alone, in other stacks: about +0.25 V for 1 nm of its oxide (Maeng et al., Applied Physics Letters 96, 082905, 2010).", "limits": "There is no silicon channel, gate metal or fixed charge, and the layer was put at the interface by hand. The potentials have no explicit long-range electrostatics. PET-MAD's energies favour large dipoles more than r²SCAN's do, so it probably exaggerates differences between layers. The slab's free faces can set its gap. The melt's height is fixed by an assumed volume for each oxide, which the added thickness mostly repeats.", "note": "This is one small glass. Its step scatters from glass to glass by 0.6 to 1.2 V, depending on the layer, so only the mean of many is a prediction. A state's shares are as the DFT code divides it among the atoms, and another division would give other shares.", "zero_of_the_shifts": "The blank only adds HfO₂ to HfO₂, which should shift nothing, yet its vacuum step lies 0.26 ± 0.05 V from that of the stack with no layer, for an unknown cause. So the zero of these shifts is unsure by about that much, and those from the blank were mostly more negative than the measured ones.", "threshold_shift_of_all_cells_V": {"mean": 0.102, "standard_error": 0.063, "cells": 127, "mean_from_the_stack_with_no_layer": 0.364}, "r2SCAN": {"vacuum_step_hafnia_less_silica_eV": -2.035, "slab_gap_eV": 3.431, "highest_filled_state_shares": {"O": 0.95, "Si": 0.03, "Hf": 0.0, "Ti": 0.0, "Ga": 0.01}, "lowest_empty_state_shares": {"O": 0.21, "Si": 0.01, "Hf": 0.02, "Ti": 0.75, "Ga": 0.0}, "threshold_shift_V": 0.194, "largest_force_left_eV_per_angstrom": 0.131, "dopants": {"Ga": {"effective_coordination_number": 4.09, "oxygen_bond_angstrom": 1.863, "share_of_its_oxygens_on_Si": 0.5, "share_of_its_oxygens_on_Hf": 0.5}, "Ti": {"effective_coordination_number": 4.14, "oxygen_bond_angstrom": 1.86, "share_of_its_oxygens_on_Si": 0.35, "share_of_its_oxygens_on_Hf": 0.53}}, "Si_O_Si_bridges": 41, "oxygens_on_one_Si": 14, "O_O_bonds": 0}, "structure_from_the_learned_potentials": {"cell_angstrom": [10.5, 10.5, 29.0], "elements": "O Si O Si O O Si Si O Si O Si O O O O Si O O O O Si Si O O O Si O O O O O Si O O O O Si O O O O Si O O Si Si Si O O O Si O O Si O O O O O O Si Si O O O O O Si Si Si Si O Hf O O Hf O O O Hf Hf O O O Hf O Hf O Hf O O Hf O O O O Hf O O O O O Hf Hf O O Hf Hf O O Hf Hf O Hf O O Hf O O O O O O O O Hf O Hf O Hf O O O O O O Hf O O O Hf Hf Hf O Ti O Ti O Ga Ga O O Ga O Ga O O O O O O Ti O O Ti", "tags": "0011100001111100010101111001100101010111011010111111001101100000000000111122222221121211112122221211111121212222222221211112222111221212111121111111111111111111111111", "positions_angstrom": [[10.264, 2.8, 5.411], [2.263, 7.018, 6.956], [1.039, 5.858, 14.563], [4.257, 9.066, 11.948], [3.431, 8.232, 10.842], [3.798, 2.827, 8.2], [10.419, 5.594, 7.451], [8.931, 3.667, 5.92], [3.517, 6.931, 5.952], [2.426, 5.088, 14.394], [6.025, 3.132, 9.512], [4.461, 2.669, 9.633], [8.836, 6.35, 10.492], [4.418, 1.102, 10.008], [2.628, 7.058, 8.536], [5.298, 7.05, 7.776], [6.586, 6.3, 8.369], [4.675, 5.384, 12.013], [7.691, 7.498, 8.434], [2.348, 5.814, 10.776], [1.378, 5.684, 6.772], [7.941, 0.716, 13.879], [2.467, 10.339, 14.135], [8.895, 2.528, 9.788], [0.55, 0.123, 10.874], [4.754, 1.205, 6.259], [3.985, 2.627, 6.596], [5.54, 9.535, 11.019], [0.009, 5.482, 17.159], [5.816, 10.239, 8.23], [1.142, 0.468, 6.041], [7.88, 5.484, 16.647], [9.658, 3.0, 8.481], [2.573, 1.275, 14.994], [2.437, 2.69, 6.048], [6.215, 7.24, 14.835], [10.167, 6.987, 8.228], [7.501, 5.576, 11.044], [3.566, 3.46, 10.695], [3.703, 6.141, 14.551], [7.506, 3.908, 5.134], [0.921, 10.122, 13.775], [5.74, 0.17, 9.863], [3.308, 9.922, 7.351], [6.992, 1.992, 14.094], [5.055, 7.336, 6.189], [0.372, 9.462, 9.816], [9.045, 7.461, 9.291], [6.379, 5.808, 9.892], [0.969, 8.031, 10.346], [9.309, 9.01, 9.643], [3.247, 4.754, 11.577], [1.452, 8.335, 6.448], [1.031, 9.946, 8.448], [2.369, 7.281, 10.11], [6.995, 1.054, 10.464], [5.306, 8.948, 5.966], [2.493, 4.36, 12.944], [7.558, 3.963, 11.351], [5.923, 6.235, 5.324], [10.247, 4.506, 8.633], [1.723, 9.815, 7.026], [6.281, 4.722, 5.895], [6.855, 5.044, 7.384], [4.933, 3.802, 5.967], [8.547, 2.899, 7.303], [9.44, 5.187, 6.23], [0.447, 2.175, 7.896], [0.943, 2.064, 6.327], [4.836, 10.209, 6.924], [2.169, 2.422, 16.045], [7.366, 2.649, 10.324], [9.366, 8.518, 19.032], [9.761, 5.789, 15.412], [0.668, 6.299, 23.803], [0.663, 8.741, 23.864], [9.417, 2.353, 23.442], [2.414, 6.348, 21.844], [4.163, 6.298, 23.801], [2.415, 1.1, 21.86], [2.414, 7.594, 23.433], [4.204, 3.857, 18.441], [7.437, 5.11, 20.05], [9.414, 9.073, 22.051], [0.909, 2.488, 19.678], [5.917, 2.353, 23.442], [4.098, 2.451, 19.885], [5.895, 1.278, 19.684], [0.305, 9.159, 16.508], [2.501, 6.388, 19.741], [5.911, 6.352, 21.844], [0.644, 0.013, 20.17], [0.667, 4.935, 22.326], [2.415, 3.818, 22.045], [7.666, 8.741, 23.866], [0.665, 3.497, 23.861], [9.34, 0.548, 18.095], [9.414, 7.596, 23.435], [5.873, 2.782, 18.103], [3.029, 9.249, 15.178], [7.137, 6.408, 12.438], [2.632, 5.13, 18.146], [4.144, 10.406, 20.22], [0.608, 9.315, 18.404], [4.165, 10.187, 22.342], [7.645, 10.42, 20.188], [9.418, 6.348, 21.847], [0.778, 4.159, 18.357], [7.666, 10.189, 22.345], [5.916, 3.823, 22.047], [7.666, 1.055, 23.819], [2.415, 2.35, 23.442], [0.665, 10.187, 22.343], [9.419, 3.819, 22.043], [7.668, 4.935, 22.324], [0.668, 1.054, 23.819], [4.163, 8.739, 23.863], [9.485, 1.648, 19.828], [4.166, 1.053, 23.818], [6.767, 7.808, 18.802], [4.207, 5.093, 20.182], [9.42, 3.35, 18.563], [0.85, 5.214, 20.082], [5.916, 9.077, 22.055], [7.668, 3.498, 23.857], [5.916, 1.104, 21.86], [5.914, 7.595, 23.433], [4.233, 7.663, 19.751], [6.647, 7.08, 16.782], [5.957, 4.562, 14.485], [4.165, 4.934, 22.326], [2.414, 9.073, 22.052], [4.725, 7.958, 16.851], [9.416, 1.1, 21.861], [7.592, 2.417, 19.854], [7.663, 6.3, 23.797], [2.484, 10.391, 18.19], [2.461, 1.21, 19.729], [1.922, 7.912, 18.69], [8.945, 4.333, 14.323], [4.164, 3.496, 23.858], [7.516, 3.983, 18.318], [4.128, 9.179, 18.421], [5.868, 6.381, 19.829], [8.942, 1.02, 12.689], [5.457, 5.987, 13.506], [3.412, 10.226, 12.757], [7.437, 3.579, 14.888], [8.91, 0.475, 15.255], [9.424, 1.682, 16.606], [9.236, 9.177, 15.723], [2.847, 2.504, 17.568], [7.175, 9.77, 13.835], [10.246, 10.299, 12.426], [0.574, 2.502, 16.472], [4.239, 7.961, 14.996], [8.949, 7.579, 14.761], [7.988, 2.826, 16.501], [7.762, 8.822, 16.78], [5.812, 10.335, 18.272], [9.121, 8.721, 12.419], [4.793, 8.045, 13.098], [7.797, 8.113, 13.302], [2.599, 3.88, 15.47], [5.681, 5.402, 18.003], [7.867, 9.33, 18.666]]}, "structure_after_r2SCAN": {"cell_angstrom": [10.5, 10.5, 29.0], "elements": "O Si O Si O O Si Si O Si O Si O O O O Si O O O O Si Si O O O Si O O O O O Si O O O O Si O O O O Si O O Si Si Si O O O Si O O Si O O O O O O Si Si O O O O O Si Si Si Si O Hf O O Hf O O O Hf Hf O O O Hf O Hf O Hf O O Hf O O O O Hf O O O O O Hf Hf O O Hf Hf O O Hf Hf O Hf O O Hf O O O O O O O O Hf O Hf O Hf O O O O O O Hf O O O Hf Hf Hf O Ti O Ti O Ga Ga O O Ga O Ga O O O O O O Ti O O Ti", "tags": "0011100001111100010101111001100101010111011010111111001101100000000000111122222221121211112122221211111121212222222221211112222111221212111121111111111111111111111111", "positions_angstrom": [[10.264, 2.8, 5.411], [2.263, 7.018, 6.956], [1.234, 5.789, 14.791], [4.426, 8.888, 11.959], [3.578, 8.071, 10.863], [3.798, 2.827, 8.2], [10.419, 5.594, 7.451], [8.931, 3.667, 5.92], [3.517, 6.931, 5.952], [2.551, 4.953, 14.448], [6.014, 3.101, 9.518], [4.455, 2.618, 9.633], [8.857, 6.325, 10.469], [4.434, 1.05, 10.015], [2.628, 7.058, 8.536], [5.298, 7.05, 7.776], [6.586, 6.3, 8.369], [4.733, 5.217, 12.077], [7.691, 7.498, 8.434], [2.413, 5.751, 10.764], [1.378, 5.684, 6.772], [8.196, 0.544, 14.188], [2.637, 10.077, 14.154], [8.895, 2.5, 9.774], [0.589, 0.064, 10.948], [4.754, 1.205, 6.259], [3.985, 2.627, 6.596], [5.632, 9.467, 10.999], [0.06, 5.114, 17.389], [5.816, 10.239, 8.23], [1.142, 0.468, 6.041], [7.952, 5.168, 16.508], [9.658, 3.0, 8.481], [2.605, 1.07, 14.884], [2.437, 2.69, 6.048], [6.286, 7.04, 14.98], [10.167, 6.987, 8.228], [7.536, 5.546, 11.029], [3.552, 3.376, 10.715], [3.88, 5.933, 14.604], [7.506, 3.908, 5.134], [1.112, 9.68, 13.824], [5.766, 0.134, 9.869], [3.308, 9.922, 7.351], [7.332, 1.846, 14.518], [5.055, 7.336, 6.189], [0.425, 9.441, 9.84], [9.048, 7.456, 9.287], [6.392, 5.807, 9.901], [1.072, 8.034, 10.381], [9.362, 8.98, 9.684], [3.276, 4.682, 11.592], [1.452, 8.335, 6.448], [1.031, 9.946, 8.448], [2.437, 7.229, 10.121], [7.007, 1.036, 10.488], [5.306, 8.948, 5.966], [2.478, 4.34, 12.952], [7.583, 3.936, 11.329], [5.923, 6.235, 5.324], [10.247, 4.506, 8.633], [1.723, 9.815, 7.026], [6.281, 4.722, 5.895], [6.855, 5.044, 7.384], [4.933, 3.802, 5.967], [8.547, 2.899, 7.303], [9.44, 5.187, 6.23], [0.447, 2.175, 7.896], [0.943, 2.064, 6.327], [4.836, 10.209, 6.924], [2.417, 2.192, 16.018], [7.366, 2.627, 10.31], [9.585, 8.057, 19.271], [9.968, 5.653, 15.607], [0.873, 5.754, 24.056], [0.867, 8.196, 24.118], [9.622, 1.808, 23.695], [2.618, 5.803, 22.098], [4.368, 5.753, 24.055], [2.619, 0.556, 22.114], [2.618, 7.049, 23.687], [4.423, 3.275, 18.562], [7.638, 4.546, 20.34], [9.619, 8.528, 22.305], [1.236, 2.007, 19.777], [6.121, 1.808, 23.695], [4.252, 1.879, 20.002], [6.091, 0.684, 19.919], [0.375, 8.416, 16.719], [2.736, 5.859, 19.995], [6.116, 5.807, 22.097], [0.83, -0.492, 20.429], [0.872, 4.39, 22.58], [2.619, 3.274, 22.298], [7.87, 8.196, 24.12], [0.87, 2.952, 24.114], [9.758, 0.153, 18.284], [9.619, 7.052, 23.688], [6.123, 2.157, 18.378], [3.309, 9.092, 15.253], [7.23, 6.323, 12.464], [2.817, 4.577, 18.407], [4.329, 9.843, 20.479], [0.796, 8.828, 18.56], [4.369, 9.642, 22.596], [7.805, 9.825, 20.428], [9.622, 5.804, 22.101], [0.89, 3.807, 18.56], [7.871, 9.644, 22.598], [6.121, 3.278, 22.3], [7.871, 0.51, 24.073], [2.62, 1.806, 23.696], [0.869, 9.642, 22.596], [9.623, 3.274, 22.296], [7.873, 4.39, 22.577], [0.873, 0.509, 24.072], [4.368, 8.194, 24.116], [9.807, 1.141, 20.074], [4.371, 0.508, 24.071], [7.013, 7.171, 18.994], [4.41, 4.544, 20.426], [9.654, 2.898, 18.977], [1.045, 4.761, 20.333], [6.121, 8.532, 22.308], [7.873, 2.953, 24.11], [6.12, 0.56, 22.114], [6.119, 7.05, 23.687], [4.477, 7.104, 19.946], [6.726, 6.674, 16.918], [6.298, 4.384, 14.402], [4.369, 4.39, 22.579], [2.618, 8.529, 22.305], [4.798, 7.514, 17.04], [9.62, 0.555, 22.115], [7.838, 1.805, 20.085], [7.868, 5.756, 24.051], [2.649, 9.94, 18.408], [2.643, 0.637, 20.043], [2.151, 7.46, 18.996], [9.304, 4.124, 14.523], [4.369, 2.951, 24.112], [7.716, 3.347, 18.664], [4.244, 8.639, 18.66], [6.067, 5.78, 20.059], [9.2, 0.851, 13.005], [5.619, 5.783, 13.526], [3.563, 10.019, 12.78], [7.764, 3.531, 15.168], [9.182, 0.159, 15.544], [9.748, 1.382, 16.847], [9.351, 8.839, 15.911], [3.426, 2.116, 17.288], [7.382, 9.624, 14.087], [10.414, 10.096, 12.53], [0.906, 2.225, 16.743], [4.455, 7.747, 15.074], [9.058, 7.359, 14.803], [8.379, 2.609, 16.801], [7.915, 8.368, 17.008], [5.987, 9.727, 18.547], [9.201, 8.581, 12.46], [5.015, 7.887, 13.107], [7.916, 7.987, 13.391], [2.673, 3.677, 15.435], [5.934, 4.801, 18.212], [8.01, 8.723, 18.922]]}, "run_times": ["melt and quench of 2 cells with the learned potential PET-MAD, 64 runs (166 atoms): 3,446 to 5,649 s each on 4 vCPUs (AMD EPYC).", "r²SCAN relaxation, 128 runs (166 atoms): 92 to 744 s each on 16 vCPUs (AMD EPYC, Intel Xeon).", "HSE06 single point, 4 runs (166 atoms): 446 to 1,304 s each on 16 vCPUs (AMD EPYC, Intel Xeon)."]}